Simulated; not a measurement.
{"formula": "GdInPo2", "space_group": "R-3m", "property": "magnetic ground state among collinear orders", "method": {"name": "r²SCAN+rVV10", "program": "dft", "known_error": "On compounds whose moments are Gd's in our tests, it told rightly whether a magnet has a net moment or is an antiferromagnet in 74 of 88, and gave a net moment to 14 of the 68 antiferromagnets."}, "notes": ["The moments are spins alone, and a site's is that within a sphere whose radius is about 0.4 of its atom's shortest bond.", "The values with spin–orbit coupling rest on a further run, with no atom moved and the spins started along c. All the others leave it out.", "Nearly all the compounds of Po from which the hull is built are copies of like elements' compounds, so a missing competing phase is likelier than usual.", "Without spin–orbit coupling, the gap in r²SCAN+rVV10 of a compound of Pb, Bi or Po can be far wider than the real one, as it is in PbTe and Bi₂Te₃.", "With spin–orbit coupling a gap in r²SCAN+rVV10 is usually too narrow, so it needn't be nearer the real one than the gap without."], "caution": "Some of these results are doubtful; see the notes after them.", "values": {"magnetic_order": "antiferromagnetic", "kind_of_order_is_decided_in_this_method": true, "net_moment_μB_per_formula_unit": 0.0, "site_moments_μB": {"Gd": [7.07, -7.07]}, "with_spin_orbit": {"sizes_of_spin_moments_μB": {"Gd": 7.04}}, "without_it_on_the_same_k_points": {"sizes_of_spin_moments_μB": {"Gd": 7.07}}, "list_of_orders": [{"order": "the ground state's order (spins opposed in 2/3 of the Gd–Gd pairs at 4.50 Å and 1/3 at 8.56 Å)", "energy_meV_per_magnetic_atom": -4.4}, {"order": "spins opposed in none of the Gd–Gd pairs at 4.50 Å and all at 8.56 Å", "energy_meV_per_magnetic_atom": -3.6}, {"order": "spins opposed in 2/3 of the Gd–Gd pairs at 4.50 Å and 2/3 at 8.56 Å", "energy_meV_per_magnetic_atom": -3.5}, {"order": "parallel spins", "energy_meV_per_magnetic_atom": 0}]}, "structure": {"cell": {"a": 4.502, "c": 24.476}, "sites": [["Gd", "3a", 0, 0, 0], ["In", "3b", 0, 0, 0.5], ["Po", "6c", 0, 0, 0.2574]], "relaxed_in": "r²SCAN+rVV10", "starting_structure": "a guess, made by putting other elements into another crystal's structure, with its cell estimated from like compounds, by learned potentials and a fit to DFT's volumes"}, "ground_state": {"method": "r²SCAN+rVV10", "program": "dft", "energy_above_hull_meV_per_atom": 21}, "notes_on_the_results": {"notes": ["By their coarse meshes of k-points, the list's energies can be several meV off.", "Spins are opposed in 2/3 of the Gd–Gd pairs at 4.50 Å. The spins form alternating (101) layers, 3.9 Å apart.", "This is the lowest state found from four collinear starts. The list's distances and energies, per Gd, are from rougher runs with fewer k-points, on the structure relaxed from parallel spins. With the two compared states relaxed and with the full k-points, this state lies 4.7 meV per Gd below parallel spins."]}}